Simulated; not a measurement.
{"formula": "MoPdPt", "space_group": "Pmmm", "property": "electric field gradients and quadrupole couplings", "method": {"name": "r²SCAN", "program": "our DFT code", "known_error": "These runs use's own PAW data, which differ from the ground state's."}, "notes": ["The gradients are for atoms at rest. Vzz is the tensor's principal value of largest size. A coupling is the size of eQVzz/h, for the isotope's tabulated quadrupole moment Q (Stone, IAEA, INDC(NDS)-0833, 2021). A site's number counts its element's sites in the structure's order.", "Spin–orbit coupling is left out, which can move the gradients at and beside Pt. In our tests it moved some heavy elements' by next to nothing, and Bi's in Bi₂Se₃ by over half.", "We haven't compared a gradient at Pt with measurement, so the known error doesn't cover it."], "caution": "Some of these results are doubtful; see the notes after them.", "values": {"sites": {"Mo1": {"Vzz_1e21_V_per_m2": 3.88, "asymmetry": 0.17, "isotope": "95Mo", "quadrupole_coupling_size_MHz": 2.06, "highest_NQR_line_MHz": 0.616}, "Mo2": {"Vzz_1e21_V_per_m2": 0.6, "asymmetry": 0.8, "isotope": "95Mo", "quadrupole_coupling_size_MHz": 0.321, "highest_NQR_line_MHz": 0.088}, "Pd": {"Vzz_1e21_V_per_m2": -3.44, "asymmetry": 0.53, "isotope": "105Pd", "quadrupole_coupling_size_MHz": 54.9, "highest_NQR_line_MHz": 15.7}, "Pt": {"Vzz_1e21_V_per_m2": -4.74, "asymmetry": 0.51, "Vzz_axis": "along a (towards a neighbouring Pt)"}}}, "structure": {"cell": {"a": 2.753, "b": 3.945, "c": 8.257}, "sites": [["Mo", "1a", 0, 0, 0], ["Mo", "1h", 0.5, 0.5, 0.5], ["Pd", "2q", 0, 0, 0.337], ["Pt", "2t", 0.5, 0.5, 0.166]], "relaxed_in": "r²SCAN", "starting_structure": "a calculated one from the Open Quantum Materials Database"}, "ground_state": {"method": "r²SCAN", "program": "our DFT code", "energy_above_hull_meV_per_atom": 8, "magnetic_order": "none"}, "notes_on_the_results": {"notes": ["By Löwdin's projections in our DFT code, Pt's d orbitals hold 8.88 electrons, and dxy + dx²−y² − (dxz + dyz)/2 − dz² is −0.05, with z along the axis of Vzz. These counts move charge from anions to cations, so they compare only between sites with like neighbours, and to about 0.03 electron. A positive imbalance makes Vzz more positive, but uneven p orbitals, which aren't counted, often outweigh it.", "The gradient at Pd and Pt is what is left of large parts that cancel. In our repeats of gradients over 0.3 × 10²¹ V/m² that passed our other checks, our DFT code's and VASP's sizes differed by over a quarter at 3 of 36 sites of Pd.", "At Mo1, Mo2 and Pd, a coarser mesh of k-points may change the gradient by up to a quarter, or by 0.04 × 10²¹ V/m² where it is small.", "Where the asymmetry is near 1, Vzz's sign and axis say little.", "The remaining notes are on the crystal's structure and ground state.", "The crystal lies 8 meV per atom above another structure of this formula, one from OQMD in space group Imm2."]}, "run_times": {"this_property": ["Our DFT code, r²SCAN single point with electric field gradients (6 atoms, 4,410 k-points): 98 s on 4 vCPUs (Intel Xeon).", "Our DFT code, r²SCAN single point with electric field gradients on a coarser k-mesh as a check (6 atoms, 2,040 k-points): 52 s on 4 vCPUs (Intel Xeon).", "Our DFT code, r²SCAN single point (6 atoms, 936 k-points): 39 s on 4 vCPUs (Intel Xeon).", "Together these used 13 vCPU-minutes."]}}